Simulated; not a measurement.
{"formula": "HgSnS", "space_group": "P3m1", "property": "electronic permittivity and Born charges", "method": {"name": "HSE06 perturbation theory, with the ions held, on the structure from r²SCAN+rVV10", "program": "dft", "known_error": "In our tests of HSE06 on 19 crystals without moments, the electronic permittivity was typically 2% from the measured one, and at worst 35% too low."}, "notes": ["The indices and the reflectance, at normal incidence, hold well below the gap and above the vibrations, and the polarisability is by Clausius and Mossotti's relation. A single permittivity is a mean over directions, and the single index and the reflectance follow from the mean electronic permittivity. The principal indices are listed lowest first, and the birefringence is their spread.", "Tensors have x along a and y in the plane of a and b, and a Born tensor is that of the atom at its site's listed position, with a row for each direction of the field.", "The structure's stability wasn't tested in HSE06.", "The values leave out spin–orbit coupling."], "caution": "Some of these results are doubtful; see the notes after them.", "structure": {"cell": {"a": 3.705, "c": 7.263}, "sites": [["Hg", "1a", 0, 0, 0], ["Sn", "1b", "1/3", "2/3", 0.4065], ["S", "1c", "2/3", "1/3", 0.6091]], "relaxed_in": "r²SCAN+rVV10", "starting_structure": "a calculated one from the Alexandria database"}, "values": {"electronic_permittivity": 9.83, "refractive_index": 3.14, "principal_refractive_indices": [3.087, 3.16, 3.16], "birefringence": 0.073, "reflectance_below_the_gap": 0.267, "electronic_polarisability_Å3_per_formula_unit": 15.4, "electronic_permittivity_tensor": [[9.99, 0, 0], [0, 9.99, 0], [0, 0, 9.53]], "born_charges_e": [{"site": "Hg", "mean": 0.15, "tensor": [[0.11, 0, 0], [0, 0.11, 0], [0, 0, 0.22]]}, {"site": "Sn", "mean": 2.37, "tensor": [[2.69, 0, 0], [0, 2.69, 0], [0, 0, 1.72]]}, {"site": "S", "mean": -2.52, "tensor": [[-2.8, 0, 0], [0, -2.8, 0], [0, 0, -1.94]]}]}, "ground_state": {"method": "r²SCAN+rVV10", "program": "dft", "energy_above_hull_meV_per_atom": 133, "magnetic_order": "none"}, "notes_on_the_results": {"notes": ["Where the gap without exact exchange is narrow or closed, as it is here, HSE06's electronic permittivity can be far off.", "The remaining notes are on the crystal's structure and ground state.", "Another structure of this formula, one from Alexandria in space group P2_1/m, lies 41 meV per atom below the crystal.", "In r²SCAN+rVV10, a gap as narrow as this crystal's is often half the real one, or less."]}, "run_times": {"this_property": ["HSE06 single point (3 atoms, 108 k-points): 14 s on 16 vCPUs (Intel Xeon).", "HSE06 DFPT permittivity and Born charges with their ground state (3 atoms, 108 k-points, 2,048-point k-mesh for the field's response in a reduced basis, 5,760-point k-mesh for the sum of the electric susceptibility, 32-point k-mesh for the exact exchange in that response): 16 min on 16 vCPUs (Intel Xeon).", "Together these used 4.3 vCPU-hours."]}}